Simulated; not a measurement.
{"formula": "Pb4Zr3TiO12", "space_group": "Pm", "property": "band gap under pressure", "method": {"name": "r²SCAN, from cells of slightly less and more volume with the shape and atoms relaxed, at 0 K", "program": "dft", "known_error": "In our tests of r²SCAN on nine mostly stiff crystals without moments, the gap's dE/d ln V was on average 1.0 eV from the measured one and its dE/dP 7 meV per GPa, though a soft crystal's error per GPa can be many times that."}, "notes": ["The slopes leave out spin–orbit coupling, which can change them.", "The remaining notes are on the crystal's structure and ground state.", "In a wide-gap oxide of Ti, V, Nb, Ta, Mo or W, the gap in r²SCAN is typically 0 to 15% below the measured edge of absorption, by our tests.", "With spin–orbit coupling a gap in r²SCAN is usually too narrow, so it needn't be nearer the real one than the gap without."], "caution": "Some of these results are doubtful; see the notes after them.", "values": {"gap_slope_with_pressure_meV_per_GPa": -4.6, "gap_slope_with_log_volume_eV": 0.57, "least_direct_gap_slope_with_log_volume_eV": null, "hydrostatic_bulk_modulus_GPa": 123}, "structure": {"cell": {"a": 4.212, "b": 11.591, "c": 5.823, "beta": 91.01}, "sites": [["Pb", "1a", 0, 0, 0], ["Pb", "1b", -0.0028, 0.5, -0.0048], ["Pb", "2c", 0.9923, 0.2619, 0.4875], ["Zr", "1a", 0.5539, 0, 0.4537], ["Zr", "2c", 0.552, 0.2543, 0.9497], ["Ti", "1b", 0.532, 0.5, 0.451], ["O", "1a", 0.0767, 0, 0.4091], ["O", "1b", 0.1089, 0.5, 0.4264], ["O", "2c", 0.0753, 0.2604, 0.916], ["O", "2c", 0.6038, 0.1205, 0.1707], ["O", "2c", 0.6057, 0.3793, 0.6688], ["O", "2c", 0.6053, 0.1352, 0.6739], ["O", "2c", 0.6121, 0.3836, 0.1927]], "relaxed_in": "r²SCAN", "starting_structure": "a calculated one from the Materials Project"}, "ground_state": {"method": "r²SCAN", "program": "dft", "energy_above_hull_meV_per_atom": 31, "band_gap_eV": 3.27, "band_gap_with_spin_orbit_eV": 3.06, "magnetic_order": "none"}, "notes_on_the_results": {"notes": ["With 2% less and more volume (steps of 0.02 in ln V), and the shape and atoms relaxed, the pressure changes by +2.62 and −2.31 GPa, which is a bulk modulus of 123 GPa. Each 1% of volume changes a by 0.45%, b by 0.23% and c by 0.32%, and the angles too.", "The r²SCAN gap changes by −12 meV when squeezed and by +11 meV when stretched, so dE/d ln V is 0.57 eV and dE/dP is −4.6 meV per GPa.", "The least direct gap is given no slope, since the cell folds the bands of a smaller one.", "A slope of under 1 eV in the volume is within the method's error, so even its sign is unsure."]}, "run_times": {"this_property": ["r²SCAN relaxation in a fixed cell, 9 runs (20 atoms, 140 k-points): from 35 s (4 steps) to 82 s (7 steps) on 16 vCPUs (AMD EPYC), summing to 8.9 min.", "r²SCAN single point with band energies, 3 runs (20 atoms, 40 k-points, bands at 31 k-points): 9 to 13 s each on 16 vCPUs (AMD EPYC), summing to 32 s.", "Together these used 2.5 vCPU-hours."]}}